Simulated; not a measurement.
{"formula": "La3Co2Cu4", "space_group": "C2/m", "property": "electric field gradients and quadrupole couplings", "method": {"name": "r²SCAN", "program": "dft", "known_error": "In our tests on 74 crystals, none a known magnet or with a U, 83 quadrupole couplings lay typically 10% from the measured ones, but small ones can be far off, and in four salts with nearly degenerate d orbitals Fe's Mössbauer splittings were mostly 1.6 to 3 times too large."}, "notes": ["The gradients are for atoms at rest. Vzz is the tensor's principal value of largest size. A coupling is the size of eQVzz/h, for the isotope's tabulated quadrupole moment Q (Stone, IAEA, INDC(NDS)-0833, 2021). A site's number counts its element's sites in the structure's order.", "The gradients are those of the magnetic state, whose order, uneven filling of the orbitals or slight distortion can give a site a gradient or an asymmetry that the structure's symmetry forbids. Where it makes a site's atoms differ, the largest is given. An NQR line leaves out the hyperfine field of that order, which would split it.", "The remaining notes are on the crystal's structure and ground state.", "r²SCAN puts the magnetic metals Cr, Fe and Co too low in energy beside many of their compounds, so one that has been made can seem unstable, most of all where that element is among its competing phases.", "r²SCAN can give a metal moments that are too large, or that the real one lacks, and can choose the wrong order."], "caution": "Some of these results are doubtful; see the notes after them.", "structure": {"cell": {"a": 10.716, "b": 4.317, "c": 8.155, "beta": 102.27}, "sites": [["La", "2a", 0, 0, 0], ["La", "4i", 0.3359, 0, 0.3403], ["Co", "4i", 0.3906, 0, 0.7228], ["Cu", "4i", 0.0576, 0, 0.3855], ["Cu", "4i", 0.279, 0, 0.9471]], "relaxed_in": "r²SCAN", "starting_structure": "a calculated one from the Alexandria database"}, "values": {"sites": {"La1": {"Vzz_1e21_V_per_m2": -3.9, "asymmetry": 0.98, "isotope": "139La", "quadrupole_coupling_size_MHz": 19.4, "highest_NQR_line_MHz": 3.74}, "La2": {"Vzz_1e21_V_per_m2": -3.85, "asymmetry": 0.17, "isotope": "139La", "quadrupole_coupling_size_MHz": 19.2, "highest_NQR_line_MHz": 4.09}, "Co": {"Vzz_1e21_V_per_m2": 2.33, "asymmetry": 0.06, "isotope": "59Co", "quadrupole_coupling_size_MHz": 23.7, "highest_NQR_line_MHz": 5.07}, "Cu1": {"Vzz_1e21_V_per_m2": 4.53, "asymmetry": 0.74, "Vzz_axis": "at 89° to its shortest bond (to Co)", "isotope": "63Cu", "quadrupole_coupling_size_MHz": 24.1, "highest_NQR_line_MHz": 13.1}, "Cu2": {"Vzz_1e21_V_per_m2": 3.77, "asymmetry": 0.77, "Vzz_axis": "at 87° to its shortest bond (to Co)", "isotope": "63Cu", "quadrupole_coupling_size_MHz": 20.0, "highest_NQR_line_MHz": 11.0}}}, "ground_state": {"method": "r²SCAN", "program": "dft", "energy_above_hull_meV_per_atom": 123, "magnetic_order": "antiferromagnetic"}, "notes_on_the_results": {"notes": ["By Löwdin's projections, Cu1's d orbitals hold 9.71 electrons, and dxy + dx²−y² − (dxz + dyz)/2 − dz² is −0.02, with z along the axis of Vzz; Cu2's d orbitals hold 9.72 electrons, and dxy + dx²−y² − (dxz + dyz)/2 − dz² is −0.02, with z along the axis of Vzz. These counts move charge from anions to cations, so they compare only between sites with like neighbours, and to about 0.03 electron. A positive imbalance makes Vzz more positive, but uneven p orbitals, which aren't counted, often outweigh it.", "At La1, La2 and Co, a coarser mesh of k-points may change the gradient by up to a quarter, or by 0.04 × 10²¹ V/m² where it is small.", "Where the asymmetry is near 1, Vzz's sign and axis say little."]}, "run_times": {"this_property": ["r²SCAN single point with electric field gradients, 2 runs (18 atoms, spin-polarised): 70 s (240 k-points) and 2.5 min (525 k-points) on 16 vCPUs (AMD EPYC).", "r²SCAN single point (18 atoms, 288 k-points, spin-polarised): 1.7 min on 16 vCPUs (AMD EPYC).", "Together these used 85 vCPU-minutes."]}}